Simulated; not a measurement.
{"material": "amorphous Ge₅Se₅₀Te₄₅", "nominal_atomic_percent": {"Ge": 5.0, "Se": 50.0, "Te": 45.0}, "how_its_cells_were_made": "A learned potential (a NEP) cooled 6 melts of about 100 atoms (starting temperature 1200 K) at 0.7 K/ps, under 0.3 GPa, and another, PET-MAD, annealed them. VASP, in r²SCAN+rVV10 without spin, then relaxed each glass's atoms and volume at 0 K. The melts were cooled under a load, which was chosen to bring six trial glasses near their measured densities. So fast a quench leaves more disorder than a real glass has, and the composition may really crystallise or unmix.", "cell": "Number 5 of 5. One cell's values scatter about the glass's.", "atoms_in_the_cell": {"Ge": 5, "Se": 50, "Te": 45}, "structure": {"method": "A learned potential's quench, last relaxed in r²SCAN+rVV10 by our DFT code.", "cubic_cell_side_angstrom": 14.888, "positions_angstrom": {"Ge": [[11.79, 12.43, 12.87], [11.97, 9.06, 8.08], [9.05, 10.12, 8.31], [14.32, 2.31, 13.61], [2.61, 2.47, 11.93]], "Se": [[12.66, 14.11, 14.36], [12.65, 13.08, 4.42], [0.39, 2.64, 0.89], [3.43, 6.41, 1.72], [12.1, 3.11, 13.43], [3.63, 5.16, 13.69], [7.29, 13.07, 2.01], [3.73, 2.84, 13.99], [14.26, 9.61, 7.98], [13.91, 1.19, 2.14], [0.53, 3.63, 11.99], [7.81, 3.55, 2.35], [12.95, 10.44, 12.85], [5.59, 1.1, 4.05], [8.23, 12.36, 8.48], [2.11, 7.32, 10.73], [8.77, 8.01, 3.64], [14.78, 0.41, 7.66], [4.29, 9.63, 7.12], [6.36, 7.69, 0.61], [0.76, 7.89, 14.03], [9.29, 5.66, 13.13], [5.69, 3.97, 1.56], [4.27, 2.83, 3.18], [3.9, 3.48, 10.19], [14.43, 4.64, 6.59], [13.94, 1.17, 5.66], [10.44, 9.75, 6.36], [10.75, 9.84, 9.97], [11.46, 13.38, 10.65], [10.71, 0.59, 11.33], [2.43, 0.16, 11.45], [2.79, 5.64, 5.22], [12.18, 6.71, 7.65], [12.48, 1.88, 10.31], [14.52, 7.52, 4.59], [4.41, 10.4, 2.81], [8.3, 0.86, 9.28], [4.55, 0.08, 8.12], [9.21, 1.37, 14.45], [14.45, 14.86, 12.97], [3.48, 7.46, 3.87], [7.33, 8.5, 8.49], [5.53, 5.67, 12.27], [7.98, 1.26, 1.57], [7.69, 9.6, 11.79], [0.84, 4.68, 8.55], [11.21, 10.32, 1.85], [5.06, 13.83, 13.92], [9.56, 12.47, 13.81]], "Te": [[6.34, 9.93, 5.6], [2.34, 11.03, 1.35], [14.14, 10.03, 4.25], [13.75, 10.15, 1.5], [10.91, 3.71, 4.36], [8.98, 9.98, 13.93], [2.16, 6.9, 8.19], [11.07, 12.85, 2.3], [8.25, 7.07, 10.48], [11.06, 12.89, 6.46], [7.21, 6.25, 4.7], [10.76, 0.75, 6.84], [1.03, 6.07, 1.0], [3.56, 11.54, 10.53], [2.52, 14.29, 13.92], [12.09, 6.95, 5.07], [14.52, 11.88, 9.18], [0.69, 3.03, 5.0], [11.45, 3.96, 0.85], [7.51, 4.64, 9.05], [4.97, 13.54, 3.23], [11.17, 7.23, 13.08], [6.75, 0.4, 11.28], [12.77, 6.06, 10.93], [9.05, 4.84, 6.21], [8.81, 12.67, 4.18], [7.5, 2.46, 12.87], [8.74, 7.08, 1.26], [9.83, 1.15, 4.25], [0.38, 13.9, 2.27], [2.83, 9.4, 14.04], [11.28, 4.07, 9.81], [1.34, 12.93, 6.64], [5.13, 11.51, 12.8], [2.24, 10.31, 5.7], [2.78, 1.95, 8.45], [2.14, 14.47, 4.35], [12.57, 6.44, 0.69], [6.51, 10.28, 1.14], [4.8, 4.18, 5.96], [5.19, 5.92, 8.17], [6.67, 12.61, 6.35], [4.53, 7.88, 11.31], [0.83, 11.12, 11.55], [6.65, 1.2, 7.24]]}}, "density": {"method": "The volume that VASP's r²SCAN+rVV10 gave after the learned potential's quench.", "known_error": "It was about 4% under the measured density in 32 chalcogenide glasses and films.", "g_per_cm3": 5.06}, "thermal_conductivity": {"method": "Calculated by the harmonic theory of Allen and Feldman, in r²SCAN+rVV10 without spin, by our plane-wave PAW DFT code. That relaxed the cell's atoms again at its volume, to 0.003 eV/Å, and found its force constants by perturbation theory, at 300 eV and Γ. They were interpolated to 4×4×4 wavevectors. The long-ranged forces of the Born charges are left out in this cell, where the filled and empty levels at that k-point, which may be a defect's, lie within 0.5 eV, and the levels there are smeared by 0.05 eV. A mode's diffusivity sums its couplings to the others by the heat flux, and we gave that sum's delta function a Gaussian's standard deviation of 0.29 meV, which is four spacings of the lower half of the modes. The modes have Bose–Einstein statistics, and the structure is frozen at every temperature. Anharmonicity, the long free paths of sound waves, any electrons' heat and a film's interfaces are left out.", "known_error": "It usually reads low, and it failed its check on changes. For about 35 chalcogenide glasses and films at room temperature, it gave a median of about 0.75 of the measured value, and 0.6 to 1.15 for eight in ten. Most bulk selenides read about 0.7, as did Ge₂Sb₂Te₅, the best-measured film, while one laboratory's films and two Te-rich glasses mostly read high. It followed the changes among bulk Ge–Ga–Se glasses, but among like tellurides it did worse than assuming none. Other temperatures are unchecked, and many such glasses soften or crystallise below 600 K.", "at_300_k_w_per_m_k": 0.132, "along_x_y_and_z_at_300_k_w_per_m_k": [0.132, 0.136, 0.128], "by_temperature_w_per_m_k": {"100 K": 0.125, "150 K": 0.129, "200 K": 0.131, "250 K": 0.132, "300 K": 0.132, "400 K": 0.133, "500 K": 0.133, "600 K": 0.133}}, "notes_on_the_results": {"remarks": ["One melt gave no relaxation. The relaxation stalled."]}, "run_times": ["r²SCAN+rVV10 relaxation, perturbation theory and Allen–Feldman sums in our DFT code (100 atoms): 2,660 s on 16 vCPUs (AMD EPYC)."]}